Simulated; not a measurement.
{"formula": "Ni3CrSe2S2", "space_group": "Cmm2", "property": "magnetic moments under pressure", "method": {"name": "r²SCAN, from cells of slightly less and more volume with the shape and atoms relaxed, at 0 K", "program": "dft", "known_error": "In our tests of r²SCAN on three strongly magnetic metals, the net moment's fall with pressure was within 12% of the measured one in two of them, but three times too small in YFe₂, and in 29 crystals whose d ln m/d ln V was 1 or more, another meta-GGA found no magnetic order in half, and typically differed by a factor of two in the rest."}, "notes": ["The remaining notes are on the crystal's structure and ground state.", "Without a U, r²SCAN can turn an insulating sulfide or selenide with moments into a metal, as r²SCAN did GaV₄S₈ in our tests, though most such metals had no gap in HSE06 either.", "r²SCAN can give a metal moments that are too large, or that the real one lacks, and can choose the wrong order."], "caution": "The crystal's structure or ground state is in some doubt; see the notes after the results.", "values": {"log_moment_slope_with_log_volume": 8.84, "hydrostatic_bulk_modulus_GPa": 49.3}, "structure": {"cell": {"a": 7.531, "b": 7.418, "c": 5.278}, "sites": [["Ni", "2a", 0, 0, 0], ["Ni", "4c", 0.25, 0.25, 0.475], ["Cr", "2a", 0, 0, 0.4933], ["Se", "4e", 0, 0.2549, 0.7401], ["S", "4d", 0.2321, 0, 0.254]], "relaxed_in": "r²SCAN", "starting_structure": "a calculated one from the Open Quantum Materials Database"}, "ground_state": {"method": "r²SCAN", "program": "dft", "energy_above_hull_meV_per_atom": 83, "magnetic_order": "ferrimagnetic", "kind_of_order_is_decided_in_this_method": false}, "notes_on_the_results": {"notes": ["With 2% less and more volume (steps of 0.02 in ln V), and the shape and atoms relaxed, in the same magnetic order, the pressure changes by +1.01 and −0.96 GPa, which is a bulk modulus of 49.3 GPa. Each 1% of volume changes a by 0.45%, b by 0.22% and c by 0.33%.", "The integral of the spin density's size, which is 0.37 μB per atom, changes by −19.41% when squeezed and by +15.97% when stretched, so d ln m/d ln V is 8.84. The net moment changes by −0.077 and +0.072 μB per formula unit.", "The remaining notes are on the crystal's structure and ground state.", "The magnetic order is undecided, since the lowest states are too close to rank with confidence."]}, "run_times": {"this_property": ["r²SCAN relaxation in a fixed cell, 6 runs (8 atoms, 600 k-points, spin-polarised): from 34 s (2 steps) to 57 s (4 steps) on 16 vCPUs (AMD EPYC), summing to 4.5 min."]}}